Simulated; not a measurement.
{"formula": "Ta2ZnC", "space_group": "P6_3/mmc", "property": "orbital make-up of the electronic states", "method": {"name": "r²SCAN, with Löwdin's projections of the states", "program": "our DFT code", "known_error": "In our tests on 61 crystals, our DFT code and VASP agreed within 0.05 eV on a centre and 1 point on a share nine times in ten, but another choice of orbitals often changes a share by 10 to 60% of itself, and typically moves a centre by 0.1 eV, or by 0.3 for an early metal's d and 0.7 for a metal's p."}, "notes": ["Our DFT code projects the states on free atoms' orbitals, made orthogonal by Löwdin's method, and our own script averages over energy, so counts and shares are approximate.", "A shell's centre is the mean energy of the middle 80% of its filled states, over all its element's atoms, and its marks are the means around their 10% and 90% points. Its count includes its share of the bonds, so a formally empty shell has one too.", "In our tests against measurement (in arXiv:1505.05245 and arXiv:2007.11150), r²SCAN put the d states of Zn and Cd 1.6 to 3.2 eV too high.", "Energies are from the Fermi level, and states are counted down to −17 eV. A shell may have gaps between its marks, so its centre is a mean and needn't be a level. Weight in a distant band can pull a mark far out, and the centre too.", "Densities of states are of both spins, and are converged to about 5%, except beside narrow peaks and in dips. Those at the Fermi level are averaged over about 0.1 eV, so beside a steep edge they take in its tail.", "The rest of the states lies in shells that aren't named, such as most elements' outer s, or in no orbital, as between the atoms. Most metals' empty p shells aren't projected on, so their neighbours' counts and shares take in part of that weight.", "These states are calculated without spin–orbit coupling, which would split Ta 5d."], "structure": {"cell": {"a": 3.106, "c": 13.627}, "sites": [["Ta", "4f", "1/3", "2/3", 0.5893], ["Zn", "2c", "1/3", "2/3", 0.25], ["C", "2a", 0, 0, 0]], "relaxed_in": "r²SCAN", "starting_structure": "a calculated one from the Open Quantum Materials Database"}, "values": {"filled_shells": {"Ta 5d": {"electrons_per_atom": 4.0, "centre_eV": -3.26, "lower_mark_eV": -8.2, "upper_mark_eV": -0.7}, "Zn 3d": {"electrons_per_atom": 9.9, "centre_eV": -6.99, "lower_mark_eV": -7.3, "upper_mark_eV": -6.6}, "C 2p": {"electrons_per_atom": 3.3, "centre_eV": -5.16, "lower_mark_eV": -7.0, "upper_mark_eV": -3.2}}, "states_at_the_fermi_level_per_eV_per_atom": 0.23, "mean_states_per_eV_per_atom_in_ranges_from_the_fermi_level": {"−1.5 to 0 eV": 0.47, "−0.3 to 0 eV": 0.26, "0 to 0.3 eV": 0.25, "0 to 1.5 eV": 0.35}, "shares_at_the_fermi_level_percent": {"Ta 5d": 84, "C 2p": 3, "Zn 3d": 1, "the rest": 12}, "states_at_the_fermi_level_per_eV_per_atom_of_its_element": {"Ta 5d": 0.39, "Zn 3d": 0.01, "C 2p": 0.027}}, "ground_state": {"method": "r²SCAN", "program": "our DFT code", "energy_above_hull_meV_per_atom": 79, "magnetic_order": "none"}, "notes_on_the_results": {"notes": ["Within 1.5 eV of the Fermi level the density of states, per eV and atom and averaged over about 0.1 eV, is highest (0.82) at the lower end of that range. Within 1.5 eV of the Fermi level it is lowest (0.23) at −0.05 eV.", "The remaining notes are on the crystal's structure and ground state.", "Spin–orbit coupling takes the ground state's density of states at the Fermi level from 0.23 to 0.17 per eV per atom."]}, "run_times": {"this_property": ["Our DFT code, r²SCAN single point with density of states (8 atoms, 507 k-points, 2,880-point k-mesh for the density of states): 29 s on 4 vCPUs (AMD EPYC)."]}}